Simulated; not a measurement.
{"formula": "Na6O(SO4)2", "space_group": "Fm-3m", "property": "spin–orbit splittings at the band edges", "method": {"name": "r²SCAN with spin–orbit coupling", "program": "dft", "known_error": "In our tests on 11 semiconductors with no atom heavier than tellurium, r²SCAN's split-off energies were typically 5% under the measured ones (in Carrier and Wei, arXiv:cond-mat/0403409), while its gaps are usually too narrow, and its spin splittings have had only one test against measurement (Sakano et al., arXiv:1205.3005)."}, "notes": ["The bands, and so the gap, were made self-consistent with spin–orbit coupling, with no atom moved.", "The crystal has an inversion, which with time reversal keeps every level twofold, so no band's spins are split.", "The remaining notes are on the crystal's structure and ground state.", "The gap in r²SCAN is typically 20 to 30% too narrow, by our tests."], "structure": {"cell": {"a": 9.627}, "sites": [["Na", "24e", 0.2367, 0, 0], ["S", "8c", 0.25, 0.25, 0.25], ["O", "4a", 0, 0, 0], ["O", "32f", 0.3389, 0.3389, 0.3389]], "relaxed_in": "r²SCAN", "starting_structure": "a calculated one from the Materials Project"}, "values": {"r²SCAN_gap_without_the_coupling_eV": 3.66, "r²SCAN_gap_with_the_coupling_eV": 3.65, "valence_top_at": "X", "conduction_bottom_at": "Γ", "valence_spin_splitting_meV": 0, "valence_spin_splitting_coefficient_α_eV_Å": 0, "conduction_spin_splitting_meV": 0, "conduction_spin_splitting_coefficient_α_eV_Å": 0}, "ground_state": {"method": "r²SCAN", "program": "dft", "energy_above_hull_meV_per_atom": 0, "magnetic_order": "none"}, "notes_on_the_results": {"notes": ["Without the coupling, the valence edge at X has three levels within 85 meV. With it, the second pair of levels there lies 15 meV lower than the first, and the third 95 meV lower. The closest fit to one threefold level has a split-off energy of 25 meV. That doesn't count as a value, since unrelated levels can fit so small an energy by chance.", "Without the coupling, the conduction edge isn't a threefold level that lies clear of the other bands, so it gets no split-off energy."]}, "run_times": {"this_property": ["r²SCAN+SOC single point with band energies (17 atoms, 4×4×4 k-mesh, with a search for the band edges over many further k-points): 9 s on 16 vCPUs (AMD EPYC)."]}}